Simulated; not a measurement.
{"formula": "Ba4Se3Br", "space_group": "I4/mmm", "property": "optical response and colour of a metal", "method": {"name": "r²SCAN+rVV10", "program": "dft", "known_error": "In our tests on 21 metals, its reflectance near 633 nm missed the measured one by 4 percentage points in the median, but by 19 to 28 in copper, TiN and AuAl₂, and in an earlier test by 38 in VN."}, "notes": ["The spectrum is that of independent particles, without local fields or spin–orbit coupling. The free electrons' damping isn't calculated, but taken as 0.1 eV. The transitions between bands are smeared by 0.1 eV, and their lifetimes, which would smooth peaks and dips, are left out.", "A reflectance is a flat surface's at normal incidence, and the colour is that of its mirror reflection in daylight. They and ε are means over polarisations. The film is free-standing and has that mean ε, and the sunlight is AM1.5G. The sphere is far smaller than the wavelength, and a value for a range is a mean over photon energy.", "The lowest plasmon is taken as the first energy at which ε₁ rises through zero with an ε₂ under 2, or under 5 if that zero is sharp. The strongest peak of energy loss can lie far higher."], "structure": {"cell": {"a": 6.577, "c": 13.164}, "sites": [["Ba", "4c", 0, 0.5, 0], ["Ba", "4e", 0, 0, 0.2427], ["Se", "2a", 0, 0, 0], ["Se", "4d", 0, 0.5, 0.25], ["Br", "2b", 0, 0, 0.5]], "relaxed_in": "r²SCAN+rVV10", "starting_structure": "a calculated one from the Alexandria database"}, "values": {"unscreened_plasma_energy_of_free_electrons_eV": 2.89, "least_unscreened_plasma_energy_over_polarisations_eV": 2.69, "polarisation_of_plasmon_and_onset": "none, as they are those of the mean ε", "lowest_plasmon_eV": 1.4, "interband_onset_eV": null, "width_of_clear_window_above_plasmon_eV": 1.89, "reflectance_percent": {"450 nm": 13, "550 nm": 9, "633 nm": 5, "650 nm": 5}, "permittivity_at_633_nm": {"ε1": 2.5, "ε2": 0.13}, "interband_ε2": {"0.5 eV": 2.6, "0.75 eV": 0.62, "1 eV": 0.24, "1.25 eV": 0.09, "1.5 eV": 0.08, "2 eV": 0.02, "3 eV": 0.1, "5 eV": 3.4}, "colour_CIELAB": {"L*": 34, "a*": -3, "b*": -13, "C*": 13}, "sunlight_absorbed_by_an_opaque_piece_percent": 70, "daylight_through_a_10_nm_film_percent": 97, "width_of_hyperbolic_range_eV": 0.0, "absorption_of_a_small_sphere_in_water_um2_per_um3": {"400 to 700 nm": 0.63, "700 to 1350 nm": 24}, "mean_interband_ε2_from_800_to_2500_nm": 0.53}, "ground_state": {"method": "r²SCAN+rVV10", "program": "dft", "energy_above_hull_meV_per_atom": 6, "magnetic_order": "none"}, "notes_on_the_results": {"notes": ["The free electrons' plasma energy is 2.89 eV (3.0 across c and 2.7 along c). With the transitions between bands, the lowest plasmon lies at 1.40 eV, where the mean ε₁ rises through zero and ε₂, with the free electrons' part, is 0.36. By axis, the lowest plasmons are: 1.40 eV across c and 1.39 eV along c.", "Up to 8 eV, the mean ε₂ of the transitions between bands has a local peak of 6.2 at 6.5 eV. It is already over 1 at 0.3 eV, the lowest energy that is looked at, so no onset is given. But it falls under 1 higher up. Counting only energies below 5 eV, it stays there longest from 0.68 eV, and that stretch ends at 3.28 eV. It stays under 1 from the plasmon up to 3.28 eV, which is a clear window of 1.89 eV.", "Between 0.5 and 5 eV, a small sphere of it in water absorbs with its most prominent peak at 1.07 eV, where its cross-section for each volume is 128 μm² per μm³ and ε is −3.4 + 0.80i. The sphere's plasmon needs ε₁ near −3.5 and a small ε₂.", "From 7.21 eV to 7.54 eV, ε₁ is negative for one polarisation and positive for another. But to count as hyperbolic it has to be larger in size than ε₂ in both, and no such range is 0.05 eV wide. Within that stretch it comes nearest at 7.40 eV, where ε is 0.64 + 5.5i across c and −0.25 + 4.7i along c."]}, "run_times": {"this_property": ["r²SCAN+rVV10 single point with independent-particle optics (8 atoms, 200 k-points, 100-point k-mesh for the optics, 146 bands, k·p interpolation between the k-points): 70 s on 4 vCPUs (Intel Xeon)."]}}